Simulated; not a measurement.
{"formula": "Ag2HgRuF8", "space_group": "P2/m", "property": "altermagnetism and spin splitting", "method": {"name": "r²SCAN", "program": "dft", "known_error": "Its classing of a given order agreed with a second analysis for all 137 antiferromagnets in our tests, so it is as sure as the calculated order and structure."}, "notes": ["In the calculated order, spins are opposed in all of the Ru–Ru pairs at 4.79 Å and in none at 5.28 Å. The real crystal's pattern can be another.", "The values leave out spin–orbit coupling.", "The remaining notes are on the crystal's structure and ground state.", "The magnetic orders were compared without spin–orbit coupling, which is strong on Ru, and can change which is lowest.", "r²SCAN can choose the wrong magnetic order, or give one to a crystal that really has none."], "caution": "The crystal's structure or ground state is in some doubt; see the notes after the results.", "structure": {"cell": {"a": 4.793, "b": 7.353, "c": 5.285, "beta": 92.59}, "sites": [["Ag", "2i", 0, 0.2575, 0], ["Hg", "1g", 0.5, 0, 0.5], ["Ru", "1h", 0.5, 0.5, 0.5], ["F", "2m", 0.163, 0, 0.2459], ["F", "2n", 0.1716, 0.5, 0.2883], ["F", "4o", 0.362, 0.3035, 0.7101]], "relaxed_in": "r²SCAN", "starting_structure": "a calculated one from the Alexandria database"}, "values": {"is_altermagnet": false, "largest_spin_moment_within_a_sphere_μB": 1.14}, "ground_state": {"method": "r²SCAN", "program": "dft", "energy_above_hull_meV_per_atom": 14, "magnetic_order": "antiferromagnetic"}, "notes_on_the_results": {"notes": ["It isn't an altermagnet, since a translation takes one spin's atoms to the other's, which makes the two spins' bands the same at every k-point. None of the orders that were searched is one.", "The remaining notes are on the crystal's structure and ground state.", "Without a U, the gap in r²SCAN of a compound with moments on an open d shell can be several times too narrow."]}}